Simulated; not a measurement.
{"formula": "RbTiO(PO4)", "space_group": "Pna2_1", "property": "the elastic constants, and the bulk, shear and Young's moduli", "method": {"name": "small strains, starting from the crystal as relaxed in r²SCAN", "program": "VASP 6.6.1", "run_in": "r²SCAN", "as_run": ["VASP strained the relaxed crystal, in r²SCAN."], "in_general": "The cell is strained slightly along each independent direction, its atoms are relaxed, and the elastic constants are read from the stresses, in the ground state's own method and magnetic order. The moduli are Hill's means for a dense polycrystal at 0 K. They say how a perfect crystal gives at first, and nothing of when it yields or breaks. Our DFT code, VASP or ABINIT gives the forces and stresses, and our own scripts fit the constants to them. Outside our DFT code they also relax the atoms, and they correct VASP's stress for its cutoff."}, "notes": ["VASP strained the relaxed crystal, in r²SCAN."], "structure": {"cell": {"a": 12.976, "b": 6.524, "c": 10.545}, "sites": [["Rb", "4a", 0.1063, 0.191, 0], ["Rb", "4a", 0.1164, 0.7831, 0.2484], ["Ti", "4a", 0.1287, 0.4986, 0.5674], ["Ti", "4a", 0.2466, 0.7624, 0.817], ["P", "4a", 0.0005, 0.3351, 0.3122], ["P", "4a", 0.18, 0.0029, 0.56], ["O", "4a", 0.0138, 0.4806, 0.4242], ["O", "4a", 0.0139, 0.5389, 0.6893], ["O", "4a", 0.0948, 0.8035, 0.8337], ["O", "4a", 0.0978, 0.2033, 0.2919], ["O", "4a", 0.1132, 0.192, 0.5884], ["O", "4a", 0.1142, 0.8136, 0.5299], ["O", "4a", 0.2209, 0.4588, 0.4305], ["O", "4a", 0.2226, 0.5511, 0.6836], ["O", "4a", 0.249, 0.4597, 0.1741], ["O", "4a", 0.2488, 0.5439, 0.9449]], "relaxed_in": "r²SCAN", "starting_structure": "a measured one from the Crystallography Open Database"}, "values": {"bulk_modulus_in_GPa": 90, "shear_modulus_in_GPa": 55, "Young's_modulus_in_GPa": 138}, "notes_on_the_results": {"notes": ["Elastic constants in GPa (atoms relaxed under strains of about 1%, x along a and y in the plane of a and b): C₁₁ = 167, C₁₂ = 44.9, C₁₃ = 49.7, C₂₂ = 163, C₂₃ = 58.9, C₃₃ = 170, C₄₄ = 57.8, C₅₅ = 56.3, C₆₆ = 48.1.", "A polycrystal, by Hill's mean: bulk modulus 89.5 GPa, shear modulus 55.3 GPa, Young's modulus 138 GPa, Poisson's ratio 0.24."]}, "run_times": {"this_calculation": ["The learned potential PET-OMat, finite-difference Hessian to precondition DFT's relaxation, 7 runs (64 atoms): 33 to 37 s each on 4 vCPUs, summing to 4.1 min.", "VASP, r²SCAN relaxation in a fixed cell for the elastic constants, 6 runs (64 atoms, 24 k-points): from 51 min (3 steps) to 2.0 h (4 steps) on 32 vCPUs, summing to 10 h.", "VASP, r²SCAN relaxation in a fixed cell for the elastic constants (64 atoms, 24 k-points, 3 steps): 88 min on 16 vCPUs (AMD EPYC).", "Together these used 357 vCPU-hours."]}}